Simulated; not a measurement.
{"material": "P-6m2 WC(10-10) on Fm-3m Ca(111)", "family": "joints between two conductors", "design": {"substrate": "Ca", "film": "WC", "fit": 1}, "method": "One abrupt interface between two stoichiometric slabs in vacuum, at 0 K, with the film strained to the substrate. Indices are on the axes of each space group's standard setting. Each crystal was relaxed beforehand in r²SCAN+rVV10 in VASP. The learned potential PET-MAD ranked its faces and endings, and with D3 chose the arrangement, and but for magnetic metals and some other magnets set the film's thinning and inner displacements and each slab's far face, which DFT holds as they are. r²SCAN+rVV10 in our DFT code (PAW, 480 eV, dipole correction) relaxed up to 6 Å on each side of the interface, and the same atoms of each slab alone, for up to three pairs of endings. The values are those of the pair with the highest work of separation less the cost of its two cuts, which is the potential's less what the bare slabs gain in DFT.", "check_against_measurements": {"summary": "The works were compared with published values for 30 pairs. The 6 pairs of solid elements, whose values rest on estimated surface energies, were 0.27 J/m² off (root mean square), but the 24 of a metal on a carbide, nitride or boride, mostly measured as liquid drops and then raised by 28% (the median by which the solid metals' calculated surface energies exceed their liquids' measured surface tensions), were 1.3 J/m² too high on average, and their differences hardly beat predicting none (1.15 against 1.26 J/m²). The work functions of 41 faces, nearly all of elements, were 0.31 eV off, and 0.11 eV too low on average. Works between other compounds, and the distance, are unchecked. About a fifth of the library was added after this comparison: most of its magnets, ordered alloys and semimetals, every crystal of over 24 atoms, and those with Pr, Nd or a noble gas.", "properties": {"work of separation": {"bar": "missed, with an error in a change of 1.18 J/m², against a bar of 0.45 and 1.44 for predicting no change", "least_change_taken_as_resolved": "1.45 J/m²"}, "contact potential": {"bar": "missed, with an error in a change of 0.41 eV, against a bar of 0.30 and 0.82 for predicting no change", "least_change_taken_as_resolved": "0.45 eV"}}}, "warnings": ["Nothing tests how far the two crystals would react in time, or whether this interface could be grown. Other faces, endings or oxygen contents can give very different values."], "substrate": {"formula": "Ca", "space_group": "Fm-3m", "lattice_lengths_A": [5.555, 5.555, 5.555], "face": "(111)", "cells_in_the_ending": 1, "outer_planes_before_relaxing": "Ca, Ca at 3.2 Å", "bare_work_function_eV": 3.13}, "film": {"formula": "WC", "space_group": "P-6m2", "lattice_lengths_A": [2.905, 2.905, 2.833], "face": "(10-10)", "cells_in_the_ending": 1, "outer_planes_before_relaxing": "C, W at 0.8 Å, C at 2.5 Å", "on_the_relaxed_bare_face": "each element's outermost atom lies at a depth of 0.0 Å for C and 0.6 Å for W", "note": "The lattice lengths are the unstrained crystal's, and the bare levels the strained film's.", "bare_work_function_eV": 5.58}, "fit": "5 cells of WC(10-10) on 3 of Ca(111), with [1-213] along [10-1], in 40.1 Å² and 62 atoms; the film is strained by +1.0% and −3.5% in the plane and +0.7% along its normal", "values": {"work_of_separation_J_per_m2": 2.99, "shortest_distance_across_A": 2.43, "contact_potential_eV": 2.45}, "standard_errors": {}, "definitions": {"work_of_separation_J_per_m2": "The energy to part the interface into two relaxed slabs, with the film still strained.", "shortest_distance_across_A": "The shortest distance between an atom of the substrate and one of the film.", "contact_potential_eV": "The film's work function less the substrate's, on the bare faces that join."}, "search": ["the learned potential PET-MAD, with D3's dispersion, relaxed 32 placings, and has a work of separation of 2.97 J/m² for this one", "WC ends, before relaxing and in one cell of its face, in C, W at 0.8 Å, C at 2.5 Å"], "other_endings": [], "bonding": "shortest distance across 2.43 Å (C–Ca, the film's atom first); contacts within 1.17 times their covalent radii and 0.7 Å of both atoms' shortest: C–Ca 15.0 per nm² at 2.43–2.92 Å, W–Ca 7.5 per nm² at 2.99–3.10 Å", "structure": {"cell_A": [[3.928, 0.0, 0.0], [-1.964, 10.205, 0.0], [0.0, 0.0, 35.84]], "symbols": "Ca Ca Ca Ca Ca Ca Ca Ca Ca Ca Ca Ca W C W C W C W C W C W C W C W C W C W C W C W C W C W C W C W C W C W C W C W C W C W C W C W C W C", "substrate_atoms": 12, "positions_from_the_learned_potential_A": [[1.96, 3.41, 6.61], [1.97, 1.14, 9.76], [0.04, 2.26, 12.94], [1.91, 10.2, 16.23], [-0.0, 6.82, 6.61], [0.0, 4.54, 9.76], [1.95, 5.65, 12.94], [2.15, 3.39, 16.26], [-0.0, 0.01, 6.61], [1.97, 7.94, 9.76], [-0.0, 9.06, 12.94], [-0.09, 6.75, 16.26], [-0.91, 7.4, 29.23], [1.06, 7.4, 28.47], [0.07, 6.38, 26.77], [0.07, 8.42, 25.9], [-0.91, 7.4, 24.22], [1.06, 7.39, 23.37], [0.08, 6.38, 21.68], [0.08, 8.41, 20.84], [-0.91, 7.4, 19.14], [1.07, 7.41, 18.38], [1.06, 1.28, 29.23], [3.02, 1.28, 28.47], [2.04, 0.26, 26.77], [2.04, 2.29, 25.9], [1.06, 1.27, 24.22], [3.02, 1.27, 23.37], [2.04, 0.25, 21.68], [2.04, 2.29, 20.84], [1.07, 1.28, 19.1], [3.03, 1.29, 18.33], [1.06, 9.44, 29.23], [-0.91, 9.44, 28.47], [2.04, 8.42, 26.77], [0.07, 0.25, 25.9], [1.06, 9.44, 24.22], [-0.9, 9.44, 23.37], [2.04, 8.42, 21.68], [0.08, 0.25, 20.82], [1.05, 9.43, 19.13], [-0.9, 9.43, 18.37], [1.06, 5.36, 29.23], [-0.91, 5.36, 28.47], [2.04, 4.34, 26.77], [2.04, 6.37, 25.9], [1.06, 5.36, 24.22], [-0.9, 5.35, 23.37], [2.04, 4.34, 21.69], [2.04, 6.37, 20.83], [1.07, 5.35, 19.09], [-0.9, 5.34, 18.32], [3.02, 3.32, 29.23], [1.06, 3.32, 28.47], [0.07, 2.3, 26.77], [0.07, 4.33, 25.9], [3.02, 3.32, 24.22], [1.06, 3.31, 23.37], [0.08, 2.29, 21.68], [0.08, 4.34, 20.84], [3.03, 3.31, 19.17], [1.05, 3.31, 18.42]], "relaxed_positions_A": [[1.96, 3.41, 6.61], [1.97, 1.14, 9.76], [0.05, 2.25, 12.94], [1.89, 10.18, 16.26], [-0.0, 6.82, 6.61], [0.0, 4.54, 9.76], [1.94, 5.65, 12.95], [2.23, 3.39, 16.29], [-0.0, 0.01, 6.61], [1.97, 7.94, 9.76], [-0.0, 9.05, 12.94], [-0.1, 6.75, 16.28], [-0.91, 7.4, 29.22], [1.05, 7.4, 28.46], [0.07, 6.38, 26.76], [0.07, 8.41, 25.89], [-0.91, 7.4, 24.21], [1.06, 7.39, 23.36], [0.08, 6.37, 21.67], [0.07, 8.41, 20.82], [-0.92, 7.4, 19.15], [1.06, 7.4, 18.38], [1.06, 1.28, 29.22], [3.02, 1.27, 28.46], [2.04, 0.25, 26.76], [2.04, 2.29, 25.89], [1.06, 1.27, 24.21], [3.02, 1.27, 23.36], [2.04, 0.25, 21.67], [2.04, 2.29, 20.82], [1.07, 1.27, 19.11], [3.02, 1.29, 18.32], [1.06, 9.44, 29.22], [-0.91, 9.44, 28.46], [2.04, 8.42, 26.76], [0.07, 0.25, 25.89], [1.06, 9.44, 24.21], [-0.91, 9.43, 23.36], [2.04, 8.41, 21.67], [0.07, 0.25, 20.81], [1.04, 9.43, 19.14], [-0.9, 9.43, 18.37], [1.06, 5.36, 29.22], [-0.91, 5.36, 28.46], [2.04, 4.34, 26.76], [2.04, 6.37, 25.89], [1.06, 5.35, 24.21], [-0.91, 5.35, 23.36], [2.04, 4.33, 21.67], [2.04, 6.37, 20.81], [1.06, 5.35, 19.11], [-0.91, 5.34, 18.32], [3.02, 3.32, 29.22], [1.05, 3.31, 28.46], [0.07, 2.29, 26.76], [0.07, 4.33, 25.89], [3.02, 3.31, 24.21], [1.06, 3.31, 23.36], [0.08, 2.29, 21.67], [0.08, 4.34, 20.82], [3.04, 3.31, 19.17], [1.05, 3.31, 18.42]], "largest_force_eV_per_A": 0.03}, "run_times": ["structure search with the learned potential PET-MAD and D3 (62 atoms): 83 s on 16 vCPUs (AMD EPYC).", "r²SCAN+rVV10 relaxation of a slab in our DFT code, 2 runs (50 to 62 atoms): 62 to 226 s each on 16 vCPUs (Intel Xeon).", "r²SCAN+rVV10 single point of a slab in our DFT code, 2 runs (50 to 62 atoms): 114 to 240 s each on 16 vCPUs (Intel Xeon).", "r²SCAN+rVV10 relaxation of a slab in our DFT code (12 atoms): 27 s on 16 vCPUs (Intel Xeon).", "r²SCAN+rVV10 single point of a slab in our DFT code (12 atoms): 51 s on 16 vCPUs (Intel Xeon)."]}